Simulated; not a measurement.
{"formula": "Y3RuAl3Si2", "space_group": "P-62m", "property": "Mössbauer parameters", "of": {"nucleus": "99Ru"}, "method": {"name": "r²SCAN", "program": "dft", "known_error": "In our tests its isomer shifts missed 11 measured ones by 0.06 mm/s on average, of a range of 1.9."}, "notes": ["The parameters are for atoms at rest. Velocities are for the γ ray of 89.4 keV. The coupling is eQVzz, for the excited level's tabulated quadrupole moment Q of +231 mb (Stone, IAEA, INDC(NDS)-0833, 2021).", "The isomer shift is against Ru metal, from the density at the nucleus by a straight line that is fitted to the measured shifts of 11 sites. Four of those are complex ions, which we calculated in salts of our own choice. We haven't compared this nucleus's calculated couplings with measured ones."], "structure": {"cell": {"a": 6.894, "c": 4.247}, "sites": [["Y", "3f", 0.42, 0, 0], ["Ru", "1a", 0, 0, 0], ["Al", "3g", 0.7712, 0, 0.5], ["Si", "2d", "1/3", "2/3", 0.5]], "relaxed_in": "r²SCAN", "starting_structure": "a calculated one from the Alexandria database"}, "values": {"sites": {"Ru": {"isomer_shift_mm_per_s": -0.23, "quadrupole_coupling_mm_per_s": 0.07, "Vzz_1e21_V_per_m2": 0.96, "asymmetry": 0, "Vzz_axis": "along c"}}}, "ground_state": {"method": "r²SCAN", "program": "dft", "energy_above_hull_meV_per_atom": 0, "magnetic_order": "none"}, "notes_on_the_results": {"notes": ["By Löwdin's projections, Ru's d orbitals hold 7.57 electrons, and dxy + dx²−y² − (dxz + dyz)/2 − dz² is +0.12, with z along the axis of Vzz. These counts move charge from anions to cations, so they compare only between sites with like neighbours, and to about 0.03 electron. A positive imbalance makes Vzz more positive, but uneven p orbitals, which aren't counted, often outweigh it."]}, "run_times": {"this_property": ["r²SCAN single point with electric field gradients (9 atoms, 2,736 k-points): 11 s on 16 vCPUs (AMD EPYC).", "r²SCAN single point with electric field gradients (9 atoms, 1,215 k-points): 20 s on 4 vCPUs (AMD EPYC).", "r²SCAN single point (9 atoms, 588 k-points): 19 s on 4 vCPUs (AMD EPYC).", "Together these used 5.5 vCPU-minutes."]}}